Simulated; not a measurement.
{"formula": "BiInTeO6", "space_group": "P-31c", "property": "relaxed structure and formation energy", "method": {"name": "r²SCAN", "program": "dft", "known_error": "On oxides and halides in our tests, it missed measured formation enthalpies by 0.07 eV per atom and volumes by 1% on average. Its competing phases and elements may have used any of our builds. Put on one zero, their energies agreed within 0.13 meV per atom in nine of ten, but about one magnetic run in fifty ended in another state."}, "notes": ["A learned potential took the relaxation's first steps, and DFT finished it. No distortion of lower symmetry was looked for, except any that an order of spins or orbitals brings, so the crystal may be unstable against one.", "The values with spin–orbit coupling rest on a further run, with no atom moved. All the others leave it out. In our tests on four compounds of Pb, formation energies lay 0.12 eV per atom below measured enthalpies on average without the coupling, and 0.03 below with it.", "The hull is built from a list of measured and predicted phases of these elements, in the same method. Most of those were relaxed by a learned potential and then loosely by DFT, which in a few left the potential's cell as it was.", "Without spin–orbit coupling, which lowers free atoms of Tl, Pb, Bi and Po, the cohesive energy is too high.", "Our list of phases has no other structure of this formula, so none was compared.", "With spin–orbit coupling a gap in r²SCAN is usually too narrow, so it needn't be nearer the real one than the gap without."], "values": {"formation_energy_eV_per_atom": -1.4, "energy_above_hull_meV_per_atom": 22, "cohesive_energy_eV_per_atom": 4.07, "band_gap_eV": 2.63, "gap_is_direct": false, "least_direct_gap_eV": 2.94, "density_g_per_cm3": 7.32, "volume_Å3_per_atom": 13.8, "magnetic_order": "none", "formation_energy_with_spin_orbit_eV_per_atom": -1.33, "band_gap_with_spin_orbit_eV": 2.27, "least_direct_gap_with_spin_orbit_eV": 2.58, "dimensions_of_bonding": 3, "is_polar": false, "nearest_neighbours_Å": {"Te–O": 1.94, "In–O": 2.16, "Bi–O": 2.39}, "neighbours": {"Bi": "6 O at 2.39 Å [BiO₆ octahedron]", "In": "6 O at 2.16 Å [InO₆ octahedron, angles 75 to 97°]", "Te": "6 O at 1.94 Å [TeO₆ octahedron]", "O": "1 Te at 1.94 Å, 1 In at 2.16 Å and 1 Bi at 2.39 Å"}, "shortest_distances_of_other_pairs_Å": {"Bi–In": 3.97}, "lowest_mixture_of_other_formulas": [{"formula": "In2TeO6", "space_group": "P321", "share_of_atoms": 0.5, "formation_energy_eV_per_atom": -1.581, "structure_is_from": "the Materials Project"}, {"formula": "Bi2TeO6", "space_group": "P2_1/c", "share_of_atoms": 0.5, "formation_energy_eV_per_atom": -1.263, "structure_is_from": "our own calculations"}], "energy_above_that_mixture_meV_per_atom": 22}, "structure": {"cell": {"a": 5.42, "c": 9.764}, "sites": [["Bi", "2b", 0, 0, 0], ["In", "2c", "1/3", "2/3", 0.25], ["Te", "2d", "2/3", "1/3", 0.25], ["O", "12i", 0.0312, 0.378, 0.6386]], "relaxed_in": "r²SCAN", "before_relaxation": {"source": "a calculated one from the Alexandria database", "space_group": "P-31c", "cell": {"a": 5.483, "c": 9.851}, "sites": [["Bi", "2b", 0, 0, 0], ["In", "2c", "1/3", "2/3", 0.25], ["Te", "2d", "2/3", "1/3", 0.25], ["O", "12i", 0.0308, 0.3772, 0.6378]]}}, "notes_on_the_results": {"notes": ["Through its 6 O, Bi shares corners with 6 In and 6 Te. Through its 6 O, In shares edges with 3 Te, and corners with 6 Bi. Through its 6 O, Te shares edges with 3 In, and corners with 6 Bi.", "The formation energy is relative to rhombohedral Bi, tetragonal In, trigonal Te and O₂ molecules.", "The relaxed crystal is itself among the listed phases, one from Alexandria.", "No moments survive from a start with parallel spins.", "The band gap is indirect, from a point near k = (0.33, 0.33, 0.27) to Γ. The least direct gap lies at Γ. Here k is in the reciprocal axes of the conventional cell.", "Without spin–orbit coupling, a wide gap in r²SCAN of an oxide of Bi is typically within about 10% of the measured edge of absorption."]}, "run_times": {"relaxation_and_ground_state": ["The learned potential PET-MAD, first guess at the structure, which DFT may not use (18 atoms): 11 s on 4 vCPUs (AMD EPYC).", "r²SCAN single point, 3 runs (18 atoms): from 6 s (32 k-points) to 13 s (196 k-points) on 4 vCPUs (AMD EPYC), summing to 31 s.", "r²SCAN relaxation (18 atoms, 48 k-points, 5 steps): 10 s on 4 vCPUs (AMD EPYC).", "r²SCAN single point with band energies (18 atoms, 48 k-points, bands at 52 k-points): 9 s on 16 vCPUs (AMD EPYC).", "r²SCAN single point with band energies, 2 runs (18 atoms, 48 k-points): 8 s (bands at 16 k-points) and 9 s (bands at 21 k-points) on 4 vCPUs (AMD EPYC).", "r²SCAN+SOC single point with band energies, 2 runs (18 atoms, 32 k-points): 10 s (with a search for the band edges over many further k-points) and 16 s (bands at 10 k-points) on 16 vCPUs (AMD EPYC).", "Together these used 14 vCPU-minutes."]}}